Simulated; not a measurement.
{"formula": "CoPO4", "space_group": "I-4", "property": "refractive index and optical absorption", "method": {"name": "r²SCAN+U by independent particles, moved to HSE06's gap, without excitons, local fields, phonons or spin–orbit coupling", "program": "dft", "known_error": "We have no test on magnets, and in our tests on 54 other crystals with direct gaps over 1.2 eV, it missed the refractive index measured below the gap by 3% on average."}, "notes": ["In a magnet one shift for all transitions is crude, and those within an ion's own shell, which colour many such crystals, are missing.", "The onsets share the error of HSE06's gap. In our tests on 44 magnetic insulators of 3d metals, HSE06 missed the measured gap, mostly an edge of absorption, by 0.7 eV on average, and was usually too wide.", "The remaining notes are on the crystal's structure and ground state.", "In our tests on oxides, the gap in r²SCAN with a U missed measured ones by 0.5 eV on average, and was about as often too wide as too narrow.", "r²SCAN+U can choose the wrong magnetic order, or give one to a crystal that really has none."], "caution": "The crystal's structure or ground state is in some doubt; see the notes after the results.", "structure": {"cell": {"a": 4.818, "c": 7.911}, "sites": [["Co", "2a", 0, 0, 0], ["P", "2c", 0, 0.5, 0.25], ["O", "8g", 0.1359, 0.2743, 0.1404]], "relaxed_in": "r²SCAN+U (U = 2.3 eV on Co)", "starting_structure": "a calculated one from the Open Quantum Materials Database"}, "values": {"refractive_index_at_long_wavelengths": 1.74, "electronic_permittivity": 3.03, "refractive_index_at_589_nm": 1.83, "refractive_index_at_589_nm_by_polarisation": {"across c": 1.82, "along c": 1.86}, "birefringence_at_long_wavelengths": 0.038, "birefringence_at_589_nm": 0.041, "abbe_number": 9.0, "onset_of_direct_absorption_at_1_per_μm_eV": 3.22, "onset_above_band_gap_eV": 0.16, "onset_of_direct_absorption_at_10_per_μm_eV": 3.29, "direct_absorption_at_589_nm_per_μm": 0, "efficiency_of_an_ideal_solar_cell_0.5_μm_thick_by_direct_absorption_percent": 2.5}, "ground_state": {"method": "r²SCAN+U", "program": "dft", "energy_above_hull_meV_per_atom": 63, "magnetic_order": "antiferromagnetic"}, "notes_on_the_results": {"notes": ["Every transition is moved up by 1.43 eV, which makes the least direct gap 3.22 eV, as in HSE06. The band gap in HSE06 is 3.06 eV, and without phonons nothing is absorbed between the two.", "The transition across r²SCAN+U's least direct gap is weak: its Kane energy 2|p|²/m is 0.06 eV, as a mean over polarisations (0.00 across c and 0.18 along c). No transition at that point up to 3.0 eV higher has a mean Kane energy of 1 eV. But absorption is strong just above that gap, so the transition across the least direct gap doesn't describe the edge.", "The polarisations' onsets lie close together: their spread, from where one reaches 1 per μm to where all do, is 0.02 eV.", "Up to 10 eV, the mean ε₂, smoothed by 0.1 eV, has peaks of 3.0 at 3.5 eV, 2.4 at 4.6 eV, 2.3 at 5.8 eV and 0.47 at 8.0 eV.", "Sunlight (AM1.5G) offers 1.6 mA/cm² above the band gap of 3.06 eV, of which a film 500 nm thick on a mirror, with no reflection at its front, absorbs 1.0 by direct transitions. With only the radiative loss of a perfect absorber with that gap, a film's efficiency would be 2.5%.", "The remaining notes are on the crystal's structure and ground state.", "Another structure of this formula, one from the Materials Project in space group Cmcm, lies 48 meV per atom below the crystal.", "Another structure of this formula, one from the Materials Project in space group Pnma, lies 41 meV per atom below the crystal."]}, "run_times": {"this_property": ["HSE06 single point with band energies (12 atoms, 54 k-points, bands at 4 k-points, spin-polarised): 42 s on 16 vCPUs (Intel Xeon).", "r²SCAN+U single point with independent-particle optics (12 atoms, 216 k-points, 95 bands, k·p interpolation between the k-points, spin-polarised): 2.1 min on 4 vCPUs (Intel Xeon).", "r²SCAN+U single point with independent-particle optics (12 atoms, 216 k-points, 1 k-point for the optics, 29 empty bands, spin-polarised): 62 s on 4 vCPUs (Intel Xeon).", "Together these used 24 vCPU-minutes."]}}